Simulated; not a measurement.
{"material": "amorphous SiO₂/largely crystalline HfO₂ with an oxide layer of 75% Li and 25% Pr", "family": "dipole layers between amorphous silica and largely crystalline hafnia", "design": {"dopant": "Pr", "codopant": "Li", "share": 75}, "added_cations_1e14_per_cm2": {"Li": 5.44, "Pr": 1.81}, "method": "Learned potentials made this structure. NEP89 quenched the two films, and PET-MAD relaxed them, and then, with every mass set to 25 u, melted the middle of the stack at 5000 K, held it at 3200 K for 4.5 ps, cooled it to 1400 K in 9 ps and then to 100 K, and relaxed it. r²SCAN in our DFT code at 500 eV (PAW, Γ point, dipole correction) then relaxed it for up to 12 steps, towards 0.12 eV/Å. Atoms tagged 0 stayed where the potentials put them, and those tagged 2 moved as one body. The undoped stacks' and crystalline oxides' values were calculated beforehand in our DFT code, with the same PAW files. A threshold shift is the vacuum step of a blank, which is the same stack with a layer of HfO₂, less this stack's. The learned potential is poor for open 4f shells, so it melted La in place of Pr, and only the DFT relaxation tells the two apart. There Pr is trivalent, with its 4f electrons held in the core, so their levels are left out of the gap.", "check_against_measurements": "This method missed its check: for six elements, differences between mean shifts were 0.32 V off, where 0.25 was allowed and predicting no change gives 0.44. That supports a large change's direction, and not its size. The other quantities are unchecked. No measured shift was compared for Li. No measured shift was compared for Pr.", "limits": "There is no silicon channel, gate metal or fixed charge, and the layer was put at the interface by hand. The potentials have no explicit long-range electrostatics. PET-MAD's energies favour large dipoles more than r²SCAN's do, so it probably exaggerates differences between layers. The slab's free faces can set its gap. The melt's height is fixed by an assumed volume for each oxide, which the added thickness mostly repeats.", "note": "This is one small glass. Its step scatters from glass to glass by 0.6 to 1.2 V, depending on the layer, so only the mean of many is a prediction. A state's shares are as our DFT code divides it among the atoms, and another division would give other shares.", "caution": "Some of these results are doubtful; see the notes after them.", "zero_of_the_shifts": "The blank only adds HfO₂ to HfO₂, which should shift nothing, yet its vacuum step lies 0.26 ± 0.05 V from that of the stack with no layer, for an unknown cause. So the zero of these shifts is unsure by about that much, and those from the blank were mostly more negative than the measured ones.", "threshold_shift_of_all_cells_V": {"mean": -0.906, "standard_error": 0.068, "cells": 128, "mean_from_the_stack_with_no_layer": -0.641}, "r2SCAN": {"vacuum_step_hafnia_less_silica_eV": -2.062, "slab_gap_eV": 3.671, "highest_filled_state_shares": {"O": 0.94, "Si": 0.04, "Hf": 0.0, "Pr": 0.0, "Li": 0.02}, "lowest_empty_state_shares": {"O": 0.39, "Si": 0.0, "Hf": 0.6, "Pr": 0.0, "Li": 0.0}, "threshold_shift_V": 0.444, "largest_force_left_eV_per_angstrom": 0.105, "dopants": {"Li": {"effective_coordination_number": 3.06, "oxygen_bond_angstrom": 1.94, "share_of_its_oxygens_on_Si": 0.82, "share_of_its_oxygens_on_Hf": 0.29}, "Pr": {"effective_coordination_number": 5.75, "oxygen_bond_angstrom": 2.436, "share_of_its_oxygens_on_Si": 0.85, "share_of_its_oxygens_on_Hf": 0.46}}, "Si_O_Si_bridges": 38, "oxygens_on_one_Si": 20, "O_O_bonds": 0}, "structure_from_the_learned_potentials": {"cell_angstrom": [10.5, 10.5, 28.0], "elements": "O O O O O O Si Si O Si Si O Si Si O O O Si O O O O O Si O Si O O O O O O Si O O Si Si Si O Si O O O O Si O O O Si O O Si Si Si O Si O O O Si O Si O O O Si O O O Si O O O Hf O Hf O O Hf O O O O O Hf Hf O O O O O O Hf O Hf O O O O Hf O O O O O O Hf Hf Hf Hf O O Hf O O O Hf Hf O O O Hf O O O Hf Hf Hf O Hf O O O Hf Hf O O Hf O O O O O Hf O Pr Li Li Li Li O Li Pr O O Li O O", "tags": "01001011010111000000111110000110010111011001010100001110001000111111111121122112221212221211211211112221111212112222212221212222212112111211211111111111111111", "positions_angstrom": [[6.141, 8.973, 7.452], [0.496, 4.222, 12.414], [9.391, 1.949, 9.211], [10.166, 5.298, 6.405], [0.87, 7.897, 10.093], [6.963, 2.756, 8.564], [8.336, 3.194, 9.361], [1.745, 9.989, 15.276], [1.742, 6.793, 5.633], [4.398, 8.658, 10.624], [8.683, 5.002, 7.012], [8.864, 0.292, 11.355], [9.694, 4.597, 13.307], [6.183, 8.129, 14.331], [5.403, 3.307, 6.606], [3.148, 7.397, 7.81], [1.824, 9.548, 8.134], [3.17, 6.574, 6.406], [3.683, 3.306, 8.584], [4.172, 9.455, 9.201], [5.407, 9.635, 11.354], [8.704, 3.295, 13.32], [6.95, 6.053, 10.684], [3.874, 3.144, 10.229], [4.713, 7.113, 10.315], [0.199, 6.823, 6.156], [8.494, 9.266, 6.728], [4.538, 7.1, 5.677], [6.724, 8.22, 5.156], [4.42, 1.712, 10.632], [1.517, 8.131, 17.865], [7.877, 6.436, 6.79], [0.592, 8.653, 8.722], [2.53, 3.381, 11.136], [10.077, 9.801, 9.205], [9.053, 0.396, 9.791], [1.714, 7.5, 11.406], [8.619, 1.192, 15.55], [7.638, 0.006, 8.966], [7.349, 6.071, 12.272], [5.534, 9.568, 14.076], [3.407, 5.007, 6.657], [8.854, 4.558, 8.585], [2.075, 5.961, 10.987], [5.357, 8.448, 6.095], [8.92, 5.83, 12.555], [4.016, 9.436, 6.437], [5.99, 5.524, 16.934], [8.147, 7.855, 5.946], [7.968, 3.675, 6.326], [6.979, 1.038, 6.618], [7.304, 10.127, 7.439], [4.793, 5.839, 15.85], [5.478, 5.733, 10.054], [4.151, 1.474, 15.013], [4.506, 4.257, 7.573], [0.11, 7.644, 7.558], [5.345, 5.358, 8.486], [6.881, 7.43, 13.006], [3.329, 9.028, 7.885], [9.567, 7.525, 5.178], [6.842, 2.643, 6.954], [7.866, 3.394, 10.887], [8.436, 0.316, 14.267], [2.994, 8.572, 11.47], [7.317, 3.222, 12.432], [4.812, 4.425, 10.773], [1.765, 0.416, 14.001], [6.599, 4.7, 12.839], [2.002, 4.68, 11.973], [0.383, 9.051, 15.378], [2.828, 5.123, 13.281], [10.496, 3.431, 22.842], [3.535, 9.025, 17.556], [6.993, 7.443, 18.923], [10.495, 10.122, 21.317], [5.245, 9.003, 21.029], [6.928, 4.946, 19.175], [5.17, 6.427, 18.731], [5.244, 6.281, 20.83], [5.246, 3.752, 21.02], [6.993, 3.432, 22.839], [2.213, 2.852, 17.703], [8.745, 9.007, 21.024], [5.409, 1.14, 18.703], [6.995, 4.87, 21.31], [10.497, 6.238, 22.782], [10.493, 0.988, 22.793], [7.154, 2.34, 18.853], [1.744, 9.002, 21.025], [0.025, 5.458, 19.267], [3.556, 5.092, 19.213], [1.744, 7.529, 22.414], [3.454, 0.168, 19.007], [3.516, 2.948, 16.01], [8.746, 3.757, 21.028], [2.966, 8.944, 15.569], [1.022, 5.551, 16.964], [8.745, 4.53, 17.289], [7.008, 8.843, 17.465], [5.252, 1.031, 20.833], [8.745, 6.284, 20.827], [3.492, 8.678, 22.844], [7.077, 10.301, 19.154], [9.052, 7.806, 17.646], [10.458, 10.338, 19.101], [6.889, 3.69, 17.344], [1.745, 2.283, 22.418], [8.662, 6.069, 18.688], [5.244, 7.531, 22.416], [1.743, 3.374, 15.251], [9.984, 2.044, 15.635], [10.497, 4.868, 21.31], [3.495, 6.235, 22.786], [1.749, 6.279, 20.828], [10.493, 8.679, 22.841], [3.495, 10.116, 21.316], [10.423, 9.148, 17.313], [6.994, 6.238, 22.785], [6.995, 8.68, 22.842], [8.746, 1.036, 20.833], [1.581, 1.304, 18.644], [1.747, 3.75, 21.024], [8.719, 0.083, 16.972], [3.496, 3.429, 22.841], [3.496, 4.868, 21.311], [8.744, 7.534, 22.412], [5.246, 2.284, 22.415], [3.497, 0.987, 22.785], [8.764, 1.177, 18.782], [1.741, 1.029, 20.835], [3.557, 7.677, 19.088], [7.388, 2.145, 16.091], [6.995, 10.122, 21.317], [0.247, 3.757, 16.564], [10.301, 2.376, 18.378], [5.204, 7.95, 17.29], [8.745, 2.284, 22.419], [7.217, 8.268, 15.577], [4.661, 4.369, 15.169], [6.999, 0.989, 22.793], [3.47, 6.164, 16.724], [4.981, 2.743, 17.586], [1.958, 6.221, 18.625], [10.16, 4.968, 14.808], [1.655, 6.543, 14.813], [5.658, 0.464, 9.954], [0.836, 2.062, 14.196], [9.707, 10.114, 12.958], [7.453, 0.398, 12.646], [5.071, 6.921, 14.691], [5.716, 0.517, 15.4], [4.193, 0.594, 12.817], [1.032, 7.567, 12.846], [1.645, 0.17, 16.89], [4.679, 4.73, 13.253], [5.386, 10.346, 17.208], [6.373, 1.988, 12.724]]}, "structure_after_r2SCAN": {"cell_angstrom": [10.5, 10.5, 28.0], "elements": "O O O O O O Si Si O Si Si O Si Si O O O Si O O O O O Si O Si O O O O O O Si O O Si Si Si O Si O O O O Si O O O Si O O Si Si Si O Si O O O Si O Si O O O Si O O O Si O O O Hf O Hf O O Hf O O O O O Hf Hf O O O O O O Hf O Hf O O O O Hf O O O O O O Hf Hf Hf Hf O O Hf O O O Hf Hf O O O Hf O O O Hf Hf Hf O Hf O O O Hf Hf O O Hf O O O O O Hf O Pr Li Li Li Li O Li Pr O O Li O O", "tags": "01001011010111000000111110000110010111011001010100001110001000111111111121122112221212221211211211112221111212112222212221212222212112111211211111111111111111", "positions_angstrom": [[6.141, 8.973, 7.452], [0.689, 4.062, 12.345], [9.391, 1.949, 9.211], [10.166, 5.298, 6.405], [0.851, 7.855, 10.07], [6.963, 2.756, 8.564], [8.347, 3.191, 9.347], [2.23, 10.039, 15.116], [1.742, 6.793, 5.633], [4.419, 8.619, 10.601], [8.683, 5.002, 7.012], [8.876, 0.284, 11.338], [9.926, 4.58, 13.212], [6.645, 8.207, 14.158], [5.403, 3.307, 6.606], [3.148, 7.397, 7.81], [1.824, 9.548, 8.134], [3.17, 6.574, 6.406], [3.683, 3.306, 8.584], [4.172, 9.455, 9.201], [5.44, 9.576, 11.331], [8.866, 3.341, 13.331], [7.105, 6.034, 10.571], [4.037, 3.116, 10.2], [4.833, 7.094, 10.326], [0.199, 6.823, 6.156], [8.494, 9.266, 6.728], [4.538, 7.1, 5.677], [6.724, 8.22, 5.156], [4.662, 1.711, 10.575], [2.025, 8.123, 17.67], [7.877, 6.436, 6.79], [0.592, 8.653, 8.722], [2.733, 3.299, 11.164], [10.077, 9.801, 9.205], [9.058, 0.4, 9.778], [1.742, 7.4, 11.325], [9.069, 1.195, 15.4], [7.638, 0.006, 8.966], [7.604, 6.083, 12.128], [6.079, 9.686, 13.923], [3.407, 5.007, 6.657], [8.854, 4.558, 8.585], [2.116, 5.87, 10.857], [5.357, 8.448, 6.095], [9.171, 5.762, 12.374], [4.016, 9.436, 6.437], [6.389, 5.517, 16.745], [8.147, 7.855, 5.946], [7.968, 3.675, 6.326], [6.979, 1.038, 6.618], [7.304, 10.127, 7.439], [5.204, 5.927, 15.669], [5.593, 5.725, 10.032], [4.558, 1.472, 15.0], [4.506, 4.257, 7.573], [0.11, 7.644, 7.558], [5.345, 5.358, 8.486], [7.284, 7.509, 12.808], [3.329, 9.028, 7.885], [9.567, 7.525, 5.178], [6.842, 2.643, 6.954], [7.944, 3.385, 10.889], [8.768, 0.3, 14.162], [3.012, 8.46, 11.406], [7.479, 3.27, 12.451], [4.958, 4.409, 10.773], [2.253, 0.456, 13.83], [6.807, 4.782, 12.796], [2.152, 4.632, 11.899], [0.876, 9.093, 15.219], [2.996, 5.176, 13.158], [11.046, 3.443, 22.653], [4.056, 9.002, 17.352], [7.546, 7.464, 18.723], [11.044, 10.134, 21.128], [5.795, 9.015, 20.841], [7.454, 4.982, 18.993], [5.707, 6.472, 18.562], [5.794, 6.293, 20.642], [5.795, 3.764, 20.832], [7.542, 3.444, 22.651], [2.852, 2.848, 17.679], [9.294, 9.019, 20.835], [5.938, 1.141, 18.501], [7.544, 4.882, 21.122], [11.047, 6.25, 22.593], [11.042, 1.0, 22.605], [7.68, 2.369, 18.711], [2.293, 9.014, 20.836], [0.564, 5.466, 19.083], [4.112, 5.117, 19.014], [2.294, 7.541, 22.225], [3.997, 0.146, 18.81], [3.963, 2.998, 15.916], [9.295, 3.768, 20.839], [3.442, 8.977, 15.366], [1.528, 5.498, 16.78], [9.22, 4.577, 17.114], [7.546, 8.866, 17.253], [5.802, 1.042, 20.644], [9.294, 6.296, 20.639], [4.041, 8.69, 22.655], [7.625, 10.314, 18.976], [9.604, 7.809, 17.446], [10.975, 10.352, 18.935], [7.364, 3.726, 17.213], [2.294, 2.294, 22.23], [9.204, 6.099, 18.498], [5.794, 7.543, 22.228], [2.172, 3.301, 15.148], [10.433, 2.039, 15.391], [11.046, 4.88, 21.122], [4.045, 6.247, 22.597], [2.299, 6.291, 20.639], [11.043, 8.691, 22.652], [4.044, 10.128, 21.127], [10.944, 9.181, 17.159], [7.544, 6.25, 22.596], [7.545, 8.692, 22.654], [9.295, 1.048, 20.644], [2.122, 1.307, 18.474], [2.296, 3.761, 20.835], [9.232, 0.091, 16.803], [4.046, 3.441, 22.652], [4.045, 4.88, 21.122], [9.294, 7.546, 22.224], [5.796, 2.296, 22.226], [4.047, 0.999, 22.596], [9.276, 1.207, 18.597], [2.29, 1.041, 20.647], [4.083, 7.707, 18.923], [7.879, 2.162, 15.998], [7.545, 10.134, 21.129], [0.629, 3.775, 16.34], [10.825, 2.374, 18.12], [5.746, 7.982, 17.126], [9.295, 2.296, 22.23], [7.72, 8.243, 15.384], [4.935, 4.488, 14.976], [7.549, 1.001, 22.604], [3.912, 6.354, 16.561], [5.514, 2.767, 17.43], [2.493, 6.222, 18.417], [10.506, 4.994, 14.669], [1.99, 6.632, 14.699], [5.77, 0.354, 9.902], [1.285, 2.09, 13.993], [9.799, 10.007, 12.787], [7.574, 0.351, 12.718], [5.514, 7.027, 14.537], [6.242, 0.648, 15.212], [4.506, 0.662, 12.761], [1.07, 7.437, 12.767], [2.133, 0.203, 16.711], [4.855, 4.769, 13.039], [5.966, 10.369, 17.008], [6.535, 2.052, 12.82]]}, "notes_on_the_results": {"known_limit": "Where our DFT code holds a lanthanide's 4f shell in the core, it uses pslibrary's PAW files with an added f projector. That projector was set by agreement with VASP, so a repeat in VASP isn't wholly independent. "}, "run_times": ["melt and quench of 2 cells with the learned potential PET-MAD, 64 runs (158 atoms): 2,025 to 6,160 s each on 4 vCPUs (AMD EPYC, Intel Xeon).", "r²SCAN relaxation in our DFT code, 128 runs (158 atoms): 114 to 981 s each on 16 vCPUs (AMD EPYC, Intel Xeon).", "HSE06 single point in our DFT code, 4 runs (158 atoms): 711 to 928 s each on 16 vCPUs (Intel Xeon)."]}